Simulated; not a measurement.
{"formula": "Na3Al(BO3)2", "space_group": "P-3m1", "property": "refractive index and optical absorption", "method": {"name": "r²SCAN by independent particles, moved to HSE06's gap, without excitons, local fields, phonons or spin–orbit coupling", "program": "dft", "known_error": "In our tests on 54 crystals with direct gaps over 1.2 eV, it missed the refractive index measured below the gap by 3% on average, while Abbe numbers were about a quarter too high, and absorption near the edge was often only half the measured."}, "notes": ["The remaining notes are on the crystal's structure and ground state.", "The gap in r²SCAN is typically 20 to 30% too narrow, by our tests."], "structure": {"cell": {"a": 5.003, "c": 5.838}, "sites": [["Na", "1a", 0, 0, 0], ["Na", "2d", "1/3", "2/3", 0.2597], ["Al", "1b", 0, 0, 0.5], ["B", "2d", "1/3", "2/3", 0.6992], ["O", "6i", 0.175, 0.825, 0.7005]], "relaxed_in": "r²SCAN", "starting_structure": "a calculated one from the Alexandria database"}, "values": {"refractive_index_at_long_wavelengths": 1.56, "electronic_permittivity": 2.44, "refractive_index_at_589_nm": 1.57, "refractive_index_at_589_nm_by_polarisation": {"across c": 1.58, "along c": 1.55}, "birefringence_at_long_wavelengths": 0.03, "birefringence_at_589_nm": 0.031, "abbe_number": 66, "onset_of_direct_absorption_at_1_per_μm_eV": 6.19, "onset_above_band_gap_eV": 1.57, "onset_of_direct_absorption_at_10_per_μm_eV": 7.88, "direct_absorption_at_589_nm_per_μm": 0, "efficiency_of_an_ideal_solar_cell_0.5_μm_thick_by_direct_absorption_percent": 0.0}, "ground_state": {"method": "r²SCAN", "program": "dft", "energy_above_hull_meV_per_atom": 52, "magnetic_order": "none"}, "notes_on_the_results": {"notes": ["Every transition is moved up by 1.11 eV, which makes the least direct gap 4.62 eV, as in HSE06. That is also its band gap.", "The transition across r²SCAN's least direct gap, at Γ, is forbidden or nearly so: its Kane energy 2|p|²/m is under 0.01 eV. The first transition at that point whose mean Kane energy is 1 eV or more lies 1.56 eV higher.", "Direct absorption that is under 1 per μm, but can still matter in a thick piece, begins at the least direct gap of 4.62 eV.", "Some polarisation reaches 1 per μm at 6.17 eV, and at 6.79 eV all of them do, a spread of 0.61 eV. By axis, it is first reached at 6.17 eV across c and 6.79 eV along c.", "Up to 12 eV, the mean ε₂, smoothed by 0.1 eV, has peaks of 2.5 at 9.4 eV and 2.0 at 11.5 eV.", "The onsets share the error of HSE06's gap. In our tests on crystals other than halides to which it gave 4 to 6 eV, HSE06 missed 14 measured band gaps by 0.4 eV on average, nearly always too narrow, and 28 edges of absorption by as much, either way."]}, "run_times": {"this_property": ["HSE06 single point (12 atoms, 4×4×4 k-mesh): 11 s on 16 vCPUs (Intel Xeon).", "r²SCAN single point with independent-particle optics (12 atoms, 144 k-points, 67 bands, k·p interpolation between the k-points): 37 s on 4 vCPUs (Intel Xeon).", "r²SCAN single point with independent-particle optics (12 atoms, 144 k-points, 1 k-point for the optics, 20 empty bands): 10 s on 4 vCPUs (Intel Xeon).", "Together these used 6.1 vCPU-minutes."]}}